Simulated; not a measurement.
{"formula": "BaIr2In9", "space_group": "P6/mmm", "property": "Raman spectrum", "method": {"name": "harmonic modes at Γ, from force constants by perturbation theory in r²SCAN", "program": "The DFT code, with our own scripts for the modes and their symmetries", "known_error": "In our tests on 8 metals, half of 23 measured Raman lines were met within 2.1%, but three were 13 to 15% off."}, "notes": ["The lines' areas aren't calculated.", "The k-points can move a metal's low modes far: in our tests a denser mesh raised one by half in one metal, and made a large imaginary one real in another.", "The values leave out spin–orbit coupling."], "caution": "Some of these results are doubtful; see the notes after them.", "values": {"lines_allowed_by_symmetry": 5, "strongest_line_cm-1": null, "strongest_line_percent_of_area": null, "strongest_line_efficiency_1e-9_per_cm_per_sr": null, "total_efficiency_1e-9_per_cm_per_sr": null, "lines": [{"frequency_cm-1": 79, "symmetry": "E2g", "kinetic_energy_and_motion": "In 96%"}, {"frequency_cm-1": 101, "symmetry": "E1g", "kinetic_energy_and_motion": "In 100%"}, {"frequency_cm-1": 118, "symmetry": "E2g", "kinetic_energy_and_motion": "In 100%"}, {"frequency_cm-1": 119, "symmetry": "A1g", "kinetic_energy_and_motion": "In 100%"}, {"frequency_cm-1": 151, "symmetry": "E2g", "kinetic_energy_and_motion": "Ir 96%"}], "optical_modes_by_where_symmetry_allows_them": {"Raman": "A1g + E1g + 3E2g", "infrared": "3A2u + 5E1u", "neither Raman nor infrared": "A2g + 2B1g + 2B1u + 2B2u + 2E2u"}}, "structure": {"cell": {"a": 8.92, "c": 4.33}, "sites": [["Ba", "1a", 0, 0, 0], ["Ir", "2c", "1/3", "2/3", 0], ["In", "3f", 0.5, 0, 0], ["In", "6m", 0.2075, 0.415, 0.5]], "relaxed_in": "r²SCAN", "starting_structure": "a measured one from the Crystallography Open Database"}, "ground_state": {"method": "r²SCAN", "program": "dft", "energy_above_hull_meV_per_atom": 0, "magnetic_order": "none"}, "notes_on_the_results": {"notes": ["In r²SCAN the crystal has no gap, so any laser would be in resonance.", "A separate calculation of its harmonic spectrum, by frozen waves, found no imaginary mode at its own wavevectors."]}, "run_times": {"this_property": ["r²SCAN DFPT Γ-point phonons with their ground state (12 atoms, 432 k-points): 23 min on 16 vCPUs (AMD EPYC)."]}}